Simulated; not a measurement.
{"compound": "Y(C9H15O2)3(phen)", "formula": "C39H53N2O6Y", "g_per_mol": 734.8, "ligands_with_charges_guessed_from_their_bond_lengths": {"C9H15O2": "CC(C)C(=O)C=C([O-])C(C)C, bound by 2 O in the start", "phen": "c1cnc2c(c1)ccc1cccnc12, bound by 2 N in the start"}, "crystal": "This packing is hypothetical. The start is the measured structure of Dy(C9H15O2)3(phen) (at 293 K, Shi et al., 2017, doi:10.1039/C7RA09711E; COD 7229401), with its Dy replaced by Y. A real crystal of the compound, if there is one, may pack or join in another way, which would probably make it less volatile. As it's used here, it's in P2_1/c and is made of molecules, with 4 C39H53N2O6Y in a primitive cell.", "method": "Plane-wave PAW DFT in VASP 6.6.1, at 520 eV, without spin–orbit coupling. rev-vdW-DF2 relaxed the crystal, with its cell and in its starting symmetry unless a mode at Γ proved clearly unstable, and the free molecule. r²SCAN-D4, r²SCAN+rVV10 and, in all but the dearest crystals, PBE0-D4 are single points on those structures. The compound is taken to stay this crystal and to evaporate whole: melting, other crystal forms, the loss of a ligand and decomposition weren't calculated, so a value doesn't show that it can be sublimed. Each molecule is in a cube that keeps it over 9 Å from its images, with a dipole correction. The crystal's k-mesh is 2×2×1 for its energies, in a primitive cell of 12.6×12.9×24.0 Å, and repeats over at least 10.5 Å for its relaxation. This crystal has no PBE0-D4, as it would probably have taken over 10 hours on the one machine of 32 CPUs that a run has. No larger or smaller molecule was tried in the vapour. Its vibrations weren't calculated, so it has no vapour pressure, and the crystal's stability is untested.", "known_errors": ["In a check against measurements, rev-vdW-DF2 met our marks for enthalpies and temperatures, but missed our mark for changes between like compounds. They're mostly halides, carbonyls, cyclopentadienyls and β-diketonates, with no amide or alkoxide. Some vibrations, single points and gases' shapes were redone after its first scores.", "On 69 measured crystals the enthalpy's mean error was 13% in rev-vdW-DF2, 13% in r²SCAN-D4, 19% in r²SCAN+rVV10 and 11% in PBE0-D4, with biases of +8%, +3%, +17% and +3%. Part of that is the measurements', as two of one compound differ by 13% on average, in the 39 that have several. In rev-vdW-DF2 the change between 92 like pairs was off by 14 kJ/mol (81% of its mean size), with the right sign in 40 of the 53 changes of 10 kJ/mol or more.", "On 29, the kelvins at which a measured pressure is reached were off by 8%, 12%, 8% and 12%, in that order of methods, and the pressures by a mean 1.0, 1.6, 1.0 and 1.7 powers of ten. For the 16 metal-organics, hypothetical packings included, log10 of the calculated pressure over the measured one averaged +1.2, +1.9, +0.1 and +2.4, and 9 M(acac)3's entropies of sublimation were 12 to 20% too high, which r²SCAN+rVV10's high enthalpies offset.", "Hypothetical packings were off by 24% in 25 enthalpies and 15% in 6 temperatures, in rev-vdW-DF2. The worst temperature, ZrBr4's, was off by -44%.", "A second DFT program, our DFT code, repeated 44 early crystals' static energies on the same structures. It differed by a mean 1.5% in r²SCAN+rVV10, but was always lower in rev-vdW-DF2: by 4 to 7% for compounds with carbon, and by up to 18% for halides.", "In small crystals, 680 eV (six tested) or finer grids (five) moved the static energies by 0.6% at most. Another 3 Å on the least vacuum and the mesh's least repeat (eleven) moved them by up to 0.3%, or 2% in SbI3. A larger cell for the vibrations moved six crystals' entropies by up to 1.6%, and their lowest optical modes by up to 7%, but in 39 whose first cell had forces of over 0.04 eV/Å it moved the entropy by up to 6%, and in 17 of those a low mode by 10 to 58%. ", "For a random 30 early molecules of over 35 atoms, a longer search of the gas's shapes, from another seed, gained at most 0.6 kJ/mol (0.3% of the static energy). "], "spin": {"net_unpaired_electrons": "0", "about": "The lowest that was found in r²SCAN, for the molecule in its starting shape. It's held in both phases, with the crystal's molecules parallel.", "others_in_kJ_per_mol_above_it": {"2": 274}}, "sublimation": [{"change": "Y(C9H15O2)3(phen), crystal → Y(C9H15O2)3(phen), gas", "static_energy_kJ_per_mol": {"rev-vdW-DF2": 198.4, "r²SCAN-D4": 177.7, "r²SCAN+rVV10": 206.5, "range": "28.8 kJ/mol, 15% of their mean size"}, "enthalpy_at_298_K_kJ_per_mol_guessed_as_2RT_less": {"rev-vdW-DF2": 193.5, "r²SCAN-D4": 172.8, "r²SCAN+rVV10": 201.6, "range": "28.8 kJ/mol, 15% of their mean size"}}], "parts_of_the_first_static_energy_kJ_per_mol": {"parting_the_rigid_molecules_in_rev-vdW-DF2": 222.8, "their_relaxing_in_the_gas_in_rev-vdW-DF2": -24.4, "the_D4_term_of_r²SCAN-D4": 129.4}, "in_rev-vdW-DF2": {"mean_bonds_Å": {"relaxed_crystal": {"Y–O": 2.313, "Y–N": 2.559}, "gas": {"Y–O": 2.309, "Y–N": 2.574}}, "crystal": {"density_g_per_cm3": 1.283, "short_contacts_between_molecules_Å": {"C···H": 2.62, "H···H": 2.13, "O···H": 2.43}, "space_group": "P2_1/c", "hall_symbol": "-P 2ybc", "cell_Å_and_degrees": [12.593, 23.952, 16.006, 90.0, 127.983, 90.0], "fractional_sites": "Y 0.0049 0.8690 0.1886; O 0.0381 0.9632 0.1892; O 0.8026 0.9050 0.0457; O 0.9177 0.8971 0.2738; O 0.1907 0.8812 0.3647; O 0.1222 0.7838 0.2362; O 0.8578 0.7992 0.1540; N 0.9566 0.8229 0.0243; N 0.1841 0.8827 0.1621; C 0.1728 0.7703 0.9557; C 0.2827 0.8041 0.0186; C 0.9391 0.7443 0.8861; C 0.4020 0.8791 0.1563; C 0.8309 0.7546 0.8859; C 0.4020 0.9153 0.2237; C 0.8212 0.0037 0.0675; C 0.1062 0.9281 0.4443; C 0.9586 0.7120 0.1706; C 0.0584 0.7758 0.9544; C 0.2900 0.8438 0.0889; C 0.8439 0.7944 0.9562; C 0.2910 0.9153 0.2248; C 0.0621 0.8148 0.0229; C 0.1813 0.8480 0.0937; C 0.9617 0.0061 0.1473; C 0.7496 0.9536 0.0203; C 0.9676 0.9219 0.3614; C 0.2091 0.9058 0.4437; C 0.0888 0.7324 0.2156; C 0.8513 0.7461 0.1453; C 0.1172 0.0703 0.1477; C 0.1244 0.0636 0.3085; C 0.5610 0.9255 0.8335; C 0.5261 0.9276 0.9725; C 0.7860 0.8962 0.3748; C 0.7747 0.9875 0.2905; C 0.4143 0.8515 0.5831; C 0.4388 0.9461 0.5275; C 0.1567 0.6533 0.1514; C 0.3331 0.7195 0.2920; C 0.6515 0.6892 0.9988; C 0.6212 0.7627 0.0955; C 0.0334 0.0623 0.1869; C 0.5975 0.9554 0.9326; C 0.8675 0.9445 0.3769; C 0.3538 0.9101 0.5452; C 0.1993 0.6904 0.2456; C 0.7170 0.7193 0.1051; H 0.1695 0.7391 0.9043; H 0.3682 0.8010 0.0172; H 0.9331 0.7127 0.8341; H 0.4873 0.8775 0.1543; H 0.7363 0.7318 0.8334; H 0.4865 0.9434 0.2763; H 0.7655 0.0430 0.0378; H 0.1359 0.9484 0.5168; H 0.9422 0.6671 0.1602; H 0.7607 0.8035 0.9586; H 0.2880 0.9425 0.2781; H 0.0547 0.0687 0.0605; H 0.1702 0.1107 0.1744; H 0.1931 0.0368 0.1796; H 0.0655 0.0615 0.3384; H 0.1860 0.1018 0.3391; H 0.1924 0.0273 0.3406; H 0.6020 0.9474 0.7983; H 0.4509 0.9226 0.7735; H 0.6024 0.8828 0.8538; H 0.5491 0.9493 0.0426; H 0.5603 0.8840 0.9951; H 0.4158 0.9281 0.9103; H 0.8518 0.8654 0.4374; H 0.7294 0.8747 0.2976; H 0.7140 0.9119 0.3869; H 0.7222 0.9683 0.2117; H 0.8316 0.0237 0.2942; H 0.6989 0.0028 0.2987; H 0.3608 0.8264 0.6044; H 0.5215 0.8539 0.6529; H 0.4063 0.8299 0.5188; H 0.5430 0.9496 0.6014; H 0.3968 0.9885 0.5011; H 0.4427 0.9271 0.4667; H 0.0650 0.6290 0.1203; H 0.2377 0.6234 0.1754; H 0.1373 0.6786 0.0857; H 0.3635 0.7473 0.3581; H 0.3249 0.7456 0.2313; H 0.4129 0.6883 0.3202; H 0.7183 0.6572 0.0043; H 0.6264 0.7193 0.9368; H 0.5570 0.6687 0.9723; H 0.6702 0.7879 0.1681; H 0.5322 0.7420 0.0789; H 0.5879 0.7921 0.0306; H 0.9572 0.0959 0.1540; H 0.5658 0.9995 0.9133; H 0.9248 0.9648 0.4554; H 0.3512 0.9303 0.6058; H 0.2124 0.6630 0.3074; H 0.7400 0.6876 0.1647"}, "gas": {"Y(C9H15O2)3(phen)": {"search": "The learned potential OrbMol-v2 relaxed 40 shaken starts, with any groups turned, and no other isomer tried. DFT relaxed the shape that it has in the crystal's start, and the potential's lowest. The second ended lower, by 0.5 kJ/mol.", "ligand_atoms_at_bonding_distance": "Y has 2 N and 6 O", "dipole_D": 6.33, "structure_Å": "Y 0.170 -0.216 0.082; O -1.027 -0.946 1.928; O -1.090 -1.993 -0.658; O 1.526 -1.949 0.708; O 1.472 0.627 1.784; O 0.972 1.810 -0.765; O 1.258 -0.720 -1.886; N -1.529 0.684 -1.642; N -1.369 1.678 0.875; C -3.669 3.712 -1.977; C -3.593 4.209 -0.708; C -3.039 1.947 -3.634; C -2.723 4.010 1.629; C -2.354 0.777 -3.897; C -1.965 3.302 2.541; C -1.744 -3.133 1.326; C 2.852 -1.170 2.520; C 1.982 1.324 -2.864; C -2.984 2.507 -2.339; C -2.825 3.542 0.301; C -1.608 0.174 -2.867; C -1.301 2.134 2.121; C -2.205 1.826 -1.367; C -2.121 2.352 -0.027; C -1.517 -2.084 2.239; C -1.542 -3.030 -0.063; C 2.406 -2.149 1.609; C 2.382 0.155 2.551; C 1.542 2.189 -1.841; C 1.851 -0.077 -2.817; C -3.072 -1.338 4.044; C -0.689 -1.974 4.602; C -2.861 -3.815 -2.051; C -0.560 -4.752 -1.569; C 3.468 -4.002 0.295; C 1.908 -4.515 2.219; C 3.820 2.181 2.741; C 1.938 1.821 4.388; C 0.370 4.373 -2.146; C 2.502 4.256 -0.794; C 1.330 -1.700 -4.654; C 3.487 -1.887 -3.350; C -1.898 -2.268 3.704; C -1.866 -4.223 -0.957; C 2.984 -3.559 1.681; C 3.011 1.140 3.531; C 1.740 3.694 -2.000; C 2.445 -0.925 -3.938; H -4.259 4.225 -2.740; H -4.121 5.127 -0.438; H -3.625 2.445 -4.411; H -3.246 4.925 1.918; H -2.379 0.315 -4.885; H -1.868 3.634 3.576; H -2.156 -4.066 1.714; H 3.629 -1.452 3.233; H 2.492 1.763 -3.722; H -1.054 -0.753 -3.030; H -0.687 1.547 2.807; H -3.953 -1.559 3.421; H -3.359 -1.445 5.101; H -2.783 -0.290 3.866; H 0.152 -2.648 4.379; H -0.957 -2.092 5.664; H -0.341 -0.943 4.438; H -2.431 -3.013 -2.670; H -3.804 -3.445 -1.619; H -3.092 -4.672 -2.703; H 0.138 -5.096 -0.790; H -0.061 -3.951 -2.137; H -0.763 -5.595 -2.249; H 4.254 -3.333 -0.088; H 2.630 -3.983 -0.418; H 3.874 -5.025 0.337; H 1.013 -4.475 1.580; H 1.605 -4.244 3.243; H 2.285 -5.550 2.236; H 4.620 1.703 2.154; H 4.281 2.914 3.422; H 3.158 2.716 2.044; H 2.403 2.497 5.122; H 1.330 1.084 4.936; H 1.269 2.417 3.748; H -0.188 3.977 -3.010; H 0.488 5.460 -2.281; H -0.231 4.202 -1.238; H 3.497 3.794 -0.698; H 1.941 4.049 0.130; H 2.634 5.345 -0.891; H 0.803 -2.347 -3.936; H 1.750 -2.336 -5.449; H 0.598 -1.018 -5.115; H 4.305 -1.337 -2.857; H 3.922 -2.517 -4.141; H 3.013 -2.537 -2.600; H -2.216 -3.314 3.852; H -2.319 -5.013 -0.334; H 3.837 -3.550 2.381; H 3.695 0.578 4.191; H 2.326 3.872 -2.919; H 2.937 -0.252 -4.661"}}}, "run_times": ["r²SCAN single point on a molecule, to choose its spin, in VASP, 2 runs (101 atoms): 137 to 578 s each on 32 vCPUs (AMD EPYC).", "rev-vdW-DF2 relaxation of a crystal and its cell in VASP (404 atoms): 6,362 s on 32 vCPUs (AMD EPYC).", "single points on a crystal, up to r²SCAN+rVV10, in VASP (404 atoms): 5,321 s on 32 vCPUs (Intel Xeon).", "rev-vdW-DF2 single point on a molecule in its crystal's shape, in VASP (101 atoms): 291 s on 32 vCPUs (Intel Xeon).", "a search of a molecule's shapes, with the learned potential OrbMol-v2 (101 atoms): 752 s on 8 vCPUs (AMD EPYC).", "rev-vdW-DF2 relaxation of a molecule in VASP, 2 runs (101 atoms): 3,098 to 4,871 s each on 32 vCPUs (AMD EPYC).", "single points on a molecule, up to r²SCAN+rVV10, in VASP (101 atoms): 766 s on 32 vCPUs (AMD EPYC).", "single points on a molecule, up to PBE0, in VASP (101 atoms): 884 s on 32 vCPUs (Intel Xeon)."]}